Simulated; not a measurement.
{"formula": "C5H9N2O8Sm", "space_group": "C222_1", "property": "band gap", "method": {"name": "HSE06, without phonons or spin–orbit coupling", "program": "our DFT code"}, "notes": ["Real 4f levels can lie within the gap, and absorb light below it.", "Coordinates of k are in the reciprocal axes of the conventional cell.", "The remaining notes are on the crystal's structure and ground state.", "Sm is calculated as trivalent, with its 4f electrons held in the core, so their moment and levels are left out. Its PAW file is pslibrary's, regenerated with an added f projector that was set by agreement with VASP.", "Sm's empty 4f level may really lie below the conduction band, and narrow the gap."], "structure": {"cell": {"a": 6.688, "b": 18.752, "c": 8.468}, "sites": [["N", "8c", 0.1383, 0.0606, 0.1672], ["H", "4a", 0.7391, 0, 0], ["H", "4b", 0, 0.151, 0.25], ["H", "4b", 0, 0.8164, 0.25], ["H", "8c", 0.1562, 0.0066, 0.1725], ["H", "8c", 0.1783, 0.2121, 0.4595], ["H", "8c", 0.2341, 0.0907, 0.1014], ["Sm", "4b", 0, 0.3569, 0.25], ["C", "4a", 0.5739, 0, 0], ["C", "4b", 0, 0.0929, 0.25], ["C", "4b", 0, 0.8752, 0.25], ["C", "8c", 0.2236, 0.2578, 0.5339], ["O", "8c", 0.0157, 0.4496, 0.4337], ["O", "8c", 0.1631, 0.0935, 0.725], ["O", "8c", 0.1774, 0.319, 0.4867], ["O", "8c", 0.1823, 0.2548, 0.1589]], "relaxed_in": "r²SCAN+rVV10", "starting_structure": "a measured one from the Crystallography Open Database"}, "values": {"band_gap_eV": 6.39, "gap_type": "indirect", "valence_top_at": "Γ", "conduction_bottom_at": "zone-boundary point k = (0.5, 0.5, 0)", "least_direct_gap_eV": 6.44, "least_direct_gap_at": "Γ"}, "ground_state": {"method": "r²SCAN+rVV10", "program": "our DFT code", "energy_above_hull_meV_per_atom": 131, "band_gap_eV": 5.1, "magnetic_order_without_4f_moments": "none"}, "notes_on_the_results": {"on_the_method": {"known_error": "In our tests on 19 crystals other than halides to which it gave over 6 eV, HSE06 missed the measured gap, mostly an edge of absorption, by 0.65 eV on average, and was usually too narrow."}}, "run_times": {"this_property": ["Our DFT code, HSE06 single point with band energies (50 atoms, 15 k-points, bands at 6 k-points): 5.0 min on 16 vCPUs (AMD EPYC)."]}}